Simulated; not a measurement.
{"material": "amorphous Ga₀.₉Al₀.₁O₁.₅ on GaN", "family": "amorphous insulators on GaN and silicon carbide", "design": {"channel": "GaN", "host": "Ga", "guest": "Al", "share": 0.1, "nitrogen": 0}, "what": "one periodic stack of amorphous Ga₀.₉Al₀.₁O₁.₅ and GaN(0001), with two interfaces", "formula": "Al5Ga167H18N120O87", "method": "Quenched from the melt with the learned potential PET-MAD, and partly relaxed in r²SCAN with the channel's inner planes held. The barriers use this stack's line-up, HSE06 edges for the channel, and dielectric-dependent PBE0 edges for the vibrating glass. The channel is two mirrored halves, whose backs are capped with hydrogen and face each other across a gap.", "check_against_measurements": {"summary": "Barriers for holes were compared with 18 photoemission values from three groups, mostly of simple oxides on GaN. A change of insulator within one group's values was 0.63 eV off, against 1.03 eV for predicting no change, but among the metal oxides alone it was hardly better than predicting no change. Barriers for electrons failed the same check (1.6 eV off, no better than no change), and oxynitrides, the interface's own dipole and the other properties are unchecked.", "properties": {"barrier for holes": {"bar": "missed, with an error in a change of 0.63 eV, where 0.5 was allowed and predicting no change gives 1.03", "least_change_taken_as_resolved": "0.65 eV"}}, "failed": {"barrier for electrons": "an error in a change of 1.63 eV, against a bar of 0.50 and 1.60 for predicting no change"}}, "known_limit": "Against 12 measured cases on GaN and SiC, ten of this method's conduction edges were within about 0.8 eV, as often high as low. MgO's was about 3 eV too low, and that of an oxide of Al and Ti 1.5 eV too high. So a change in the barrier for electrons between insulators was no better than predicting none.", "caveats": ["By our own rule, a cell is partly crystallised if its cations' strongest Bragg peak is over half a perfect crystal's. Glassy ones have 0.15 to 0.4 of it, and some lie between.", "The hybrid's gaps of these glasses can miss those of real films by about 2 eV either way. Silica's is 9.9 eV against a measured 8.9 (Afanas'ev and Stesmans, 2000), and MgO's barriers on GaN are 2.3 eV for holes and 0.1 for electrons, against a measured 1.2 and 2.8 (Supardan and colleagues, 2019)."], "against_photoemission": "This very pair wasn't compared. In the check's Ga₂O₃ on GaN, the insulator's conduction edge over the channel's valence edge is 0.38 eV below one group's measured value, and the barrier for holes is within 0.1 eV of one group's measured value. This design may miss by another amount.", "quench_ps": 13.8, "partly_crystallised": false, "strongest_bragg_peak_of_the_cations": 0.297, "barriers_ev": {"electrons": 0.83, "holes": 0.944}, "r2scan_gap_at_one_k_point_ev": 2.046, "largest_force_left_ev_angstrom": 0.068, "structure_from_learned_potential": {"lattice_angstrom": [[9.567, 5.524, 0.0], [-9.567, 5.524, 0.0], [0.0, 0.0, 47.409]], "sites_fractional": [["Ga", 0.0026, 0.4989, 0.5924], ["Ga", 0.1715, 0.8398, 0.5918], ["Ga", 0.9982, 0.9977, 0.5907], ["Ga", 0.1702, 0.3308, 0.5896], ["Ga", 0.3326, 0.6668, 0.5919], ["Ga", 0.3315, 0.1656, 0.5917], ["Ga", 0.5048, 0.4973, 0.5911], ["Ga", 0.6656, 0.829, 0.59], ["Ga", 0.5076, 0.001, 0.5927], ["Ga", 0.664, 0.326, 0.5933], ["Ga", 0.8386, 0.6646, 0.5912], ["Ga", 0.8395, 0.1733, 0.5915], ["N", 0.1667, 0.6689, 0.5788], ["N", 0.3413, 0.0028, 0.5791], ["N", 0.1651, 0.1614, 0.5771], ["N", 0.3381, 0.5018, 0.5788], ["N", 0.4998, 0.8314, 0.5781], ["N", 0.5005, 0.3287, 0.5779], ["N", 0.6711, 0.6652, 0.5777], ["N", 0.832, 0.0008, 0.5788], ["N", 0.6702, 0.1655, 0.5781], ["N", 0.8323, 0.4931, 0.5794], ["N", 0.0022, 0.8336, 0.5777], ["N", 0.0051, 0.3358, 0.5772], ["Ga", 0.1664, 0.6669, 0.5374], ["Ga", 0.3348, 0.0006, 0.5375], ["Ga", 0.1667, 0.1657, 0.5365], ["Ga", 0.3344, 0.5008, 0.5372], ["Ga", 0.4997, 0.8335, 0.537], ["Ga", 0.5003, 0.3323, 0.5371], ["Ga", 0.6673, 0.6662, 0.5368], ["Ga", 0.8333, 0.0007, 0.5371], ["Ga", 0.6669, 0.1666, 0.5372], ["Ga", 0.8328, 0.4982, 0.5377], ["Ga", 0.0004, 0.8333, 0.5368], ["Ga", 0.0003, 0.3337, 0.5367], ["N", 0.0, 0.5, 0.5235], ["N", 0.1667, 0.8333, 0.5235], ["N", 0.0, 0.0, 0.5235], ["N", 0.1667, 0.3333, 0.5235], ["N", 0.3333, 0.6667, 0.5235], ["N", 0.3333, 0.1667, 0.5235], ["N", 0.5, 0.5, 0.5235], ["N", 0.6667, 0.8333, 0.5235], ["N", 0.5, 0.0, 0.5235], ["N", 0.6667, 0.3333, 0.5235], ["N", 0.8333, 0.6667, 0.5235], ["N", 0.8333, 0.1667, 0.5235], ["Ga", 0.0, 0.5, 0.4823], ["Ga", 0.1667, 0.8333, 0.4823], ["Ga", 0.0, 0.0, 0.4823], ["Ga", 0.1667, 0.3333, 0.4823], ["Ga", 0.3333, 0.6667, 0.4823], ["Ga", 0.3333, 0.1667, 0.4823], ["Ga", 0.5, 0.5, 0.4823], ["Ga", 0.6667, 0.8333, 0.4823], ["Ga", 0.5, 0.0, 0.4823], ["Ga", 0.6667, 0.3333, 0.4823], ["Ga", 0.8333, 0.6667, 0.4823], ["Ga", 0.8333, 0.1667, 0.4823], ["N", 0.1667, 0.6667, 0.4688], ["N", 0.3333, 1.0, 0.4688], ["N", 0.1667, 0.1667, 0.4688], ["N", 0.3333, 0.5, 0.4688], ["N", 0.5, 0.8333, 0.4688], ["N", 0.5, 0.3333, 0.4688], ["N", 0.6667, 0.6667, 0.4688], ["N", 0.8333, 1.0, 0.4688], ["N", 0.6667, 0.1667, 0.4688], ["N", 0.8333, 0.5, 0.4688], ["N", 0.0, 0.8333, 0.4688], ["N", 1.0, 0.3333, 0.4688], ["Ga", 0.1667, 0.6667, 0.4275], ["Ga", 0.3333, 1.0, 0.4275], ["Ga", 0.1667, 0.1667, 0.4275], ["Ga", 0.3333, 0.5, 0.4275], ["Ga", 0.5, 0.8333, 0.4275], ["Ga", 0.5, 0.3333, 0.4275], ["Ga", 0.6667, 0.6667, 0.4275], ["Ga", 0.8333, 1.0, 0.4275], ["Ga", 0.6667, 0.1667, 0.4275], ["Ga", 0.8333, 0.5, 0.4275], ["Ga", 0.0, 0.8333, 0.4275], ["Ga", 1.0, 0.3333, 0.4275], ["N", 0.0, 0.5, 0.414], ["N", 0.1667, 0.8333, 0.414], ["N", 0.0, 0.0, 0.414], ["N", 0.1667, 0.3333, 0.414], ["N", 0.3333, 0.6667, 0.414], ["N", 0.3333, 0.1667, 0.414], ["N", 0.5, 0.5, 0.414], ["N", 0.6667, 0.8333, 0.414], ["N", 0.5, 0.0, 0.414], ["N", 0.6667, 0.3333, 0.414], ["N", 0.8333, 0.6667, 0.414], ["N", 0.8333, 0.1667, 0.414], ["Ga", 0.0, 0.5, 0.3727], ["Ga", 0.1667, 0.8333, 0.3727], ["Ga", 0.0, 0.0, 0.3727], ["Ga", 0.1667, 0.3333, 0.3727], ["Ga", 0.3333, 0.6667, 0.3727], ["Ga", 0.3333, 0.1667, 0.3727], ["Ga", 0.5, 0.5, 0.3727], ["Ga", 0.6667, 0.8333, 0.3727], ["Ga", 0.5, 0.0, 0.3727], ["Ga", 0.6667, 0.3333, 0.3727], ["Ga", 0.8333, 0.6667, 0.3727], ["Ga", 0.8333, 0.1667, 0.3727], ["N", 0.1667, 0.6667, 0.3592], ["N", 0.3333, 1.0, 0.3592], ["N", 0.1667, 0.1667, 0.3592], ["N", 0.3333, 0.5, 0.3592], ["N", 0.5, 0.8333, 0.3592], ["N", 0.5, 0.3333, 0.3592], ["N", 0.6667, 0.6667, 0.3592], ["N", 0.8333, 1.0, 0.3592], ["N", 0.6667, 0.1667, 0.3592], ["N", 0.8333, 0.5, 0.3592], ["N", 0.0, 0.8333, 0.3592], ["N", 1.0, 0.3333, 0.3592], ["H", 0.3333, 1.0, 0.3377], ["H", 0.1667, 0.1667, 0.3377], ["H", 0.3333, 0.5, 0.3377], ["H", 0.5, 0.8333, 0.3377], ["H", 0.6667, 0.6667, 0.3377], ["H", 0.6667, 0.1667, 0.3377], ["H", 0.8333, 0.5, 0.3377], ["H", 0.0, 0.8333, 0.3377], ["H", 1.0, 0.3333, 0.3377], ["Ga", 0.0036, 0.499, 0.9985], ["Ga", 0.1618, 0.8285, 0.001], ["Ga", 0.9941, 0.9975, 0.0008], ["Ga", 0.1688, 0.3353, 0.9986], ["Ga", 0.3343, 0.6668, 0.9995], ["Ga", 0.3282, 0.1627, 0.0028], ["Ga", 0.5016, 0.5006, 0.0015], ["Ga", 0.6692, 0.835, 0.9989], ["Ga", 0.4995, 0.9985, 0.0019], ["Ga", 0.6663, 0.3326, 0.0022], ["Ga", 0.8311, 0.6597, 0.9985], ["Ga", 0.8344, 0.1675, 0.0004], ["N", 0.1675, 0.6655, 0.0135], ["N", 0.3301, 0.9959, 0.0137], ["N", 0.1608, 0.1666, 0.0139], ["N", 0.3338, 0.4999, 0.0133], ["N", 0.5017, 0.8316, 0.0135], ["N", 0.4971, 0.3304, 0.0146], ["N", 0.6696, 0.668, 0.0127], ["N", 0.8309, 0.9993, 0.0139], ["N", 0.6653, 0.1656, 0.0146], ["N", 0.8373, 0.4981, 0.0135], ["N", 0.9942, 0.8292, 0.0136], ["N", 0.0043, 0.3351, 0.0127], ["Ga", 0.1668, 0.6662, 0.0546], ["Ga", 0.3329, 0.9991, 0.0552], ["Ga", 0.1651, 0.1672, 0.055], ["Ga", 0.333, 0.4998, 0.0546], ["Ga", 0.5005, 0.8325, 0.0547], ["Ga", 0.4999, 0.3331, 0.0554], ["Ga", 0.6679, 0.6676, 0.0544], ["Ga", 0.8327, 0.9998, 0.0548], ["Ga", 0.6669, 0.1666, 0.0552], ["Ga", 0.8349, 0.5004, 0.0547], ["Ga", 0.9987, 0.8325, 0.0546], ["Ga", 0.0011, 0.3341, 0.0543], ["N", 0.0, 0.5, 0.0683], ["N", 0.1667, 0.8333, 0.0683], ["N", 0.0, 0.0, 0.0683], ["N", 0.1667, 0.3333, 0.0683], ["N", 0.3333, 0.6667, 0.0683], ["N", 0.3333, 0.1667, 0.0683], ["N", 0.5, 0.5, 0.0683], ["N", 0.6667, 0.8333, 0.0683], ["N", 0.5, 0.0, 0.0683], ["N", 0.6667, 0.3333, 0.0683], ["N", 0.8333, 0.6667, 0.0683], ["N", 0.8333, 0.1667, 0.0683], ["Ga", 0.0, 0.5, 0.1096], ["Ga", 0.1667, 0.8333, 0.1096], ["Ga", 0.0, 0.0, 0.1096], ["Ga", 0.1667, 0.3333, 0.1096], ["Ga", 0.3333, 0.6667, 0.1096], ["Ga", 0.3333, 0.1667, 0.1096], ["Ga", 0.5, 0.5, 0.1096], ["Ga", 0.6667, 0.8333, 0.1096], ["Ga", 0.5, 0.0, 0.1096], ["Ga", 0.6667, 0.3333, 0.1096], ["Ga", 0.8333, 0.6667, 0.1096], ["Ga", 0.8333, 0.1667, 0.1096], ["N", 0.1667, 0.6667, 0.1231], ["N", 0.3333, 1.0, 0.1231], ["N", 0.1667, 0.1667, 0.1231], ["N", 0.3333, 0.5, 0.1231], ["N", 0.5, 0.8333, 0.1231], ["N", 0.5, 0.3333, 0.1231], ["N", 0.6667, 0.6667, 0.1231], ["N", 0.8333, 1.0, 0.1231], ["N", 0.6667, 0.1667, 0.1231], ["N", 0.8333, 0.5, 0.1231], ["N", 0.0, 0.8333, 0.1231], ["N", 1.0, 0.3333, 0.1231], ["Ga", 0.1667, 0.6667, 0.1643], ["Ga", 0.3333, 1.0, 0.1643], ["Ga", 0.1667, 0.1667, 0.1643], ["Ga", 0.3333, 0.5, 0.1643], ["Ga", 0.5, 0.8333, 0.1643], ["Ga", 0.5, 0.3333, 0.1643], ["Ga", 0.6667, 0.6667, 0.1643], ["Ga", 0.8333, 1.0, 0.1643], ["Ga", 0.6667, 0.1667, 0.1643], ["Ga", 0.8333, 0.5, 0.1643], ["Ga", 0.0, 0.8333, 0.1643], ["Ga", 1.0, 0.3333, 0.1643], ["N", 0.0, 0.5, 0.1778], ["N", 0.1667, 0.8333, 0.1778], ["N", 0.0, 0.0, 0.1778], ["N", 0.1667, 0.3333, 0.1778], ["N", 0.3333, 0.6667, 0.1778], ["N", 0.3333, 0.1667, 0.1778], ["N", 0.5, 0.5, 0.1778], ["N", 0.6667, 0.8333, 0.1778], ["N", 0.5, 0.0, 0.1778], ["N", 0.6667, 0.3333, 0.1778], ["N", 0.8333, 0.6667, 0.1778], ["N", 0.8333, 0.1667, 0.1778], ["Ga", 0.0, 0.5, 0.2191], ["Ga", 0.1667, 0.8333, 0.2191], ["Ga", 0.0, 0.0, 0.2191], ["Ga", 0.1667, 0.3333, 0.2191], ["Ga", 0.3333, 0.6667, 0.2191], ["Ga", 0.3333, 0.1667, 0.2191], ["Ga", 0.5, 0.5, 0.2191], ["Ga", 0.6667, 0.8333, 0.2191], ["Ga", 0.5, 0.0, 0.2191], ["Ga", 0.6667, 0.3333, 0.2191], ["Ga", 0.8333, 0.6667, 0.2191], ["Ga", 0.8333, 0.1667, 0.2191], ["N", 0.1667, 0.6667, 0.2326], ["N", 0.3333, 1.0, 0.2326], ["N", 0.1667, 0.1667, 0.2326], ["N", 0.3333, 0.5, 0.2326], ["N", 0.5, 0.8333, 0.2326], ["N", 0.5, 0.3333, 0.2326], ["N", 0.6667, 0.6667, 0.2326], ["N", 0.8333, 1.0, 0.2326], ["N", 0.6667, 0.1667, 0.2326], ["N", 0.8333, 0.5, 0.2326], ["N", 0.0, 0.8333, 0.2326], ["N", 1.0, 0.3333, 0.2326], ["H", 0.3333, 1.0, 0.2541], ["H", 0.1667, 0.1667, 0.2541], ["H", 0.3333, 0.5, 0.2541], ["H", 0.5, 0.8333, 0.2541], ["H", 0.6667, 0.6667, 0.2541], ["H", 0.6667, 0.1667, 0.2541], ["H", 0.8333, 0.5, 0.2541], ["H", 0.0, 0.8333, 0.2541], ["H", 1.0, 0.3333, 0.2541], ["O", 0.4742, 0.8848, 0.8592], ["Ga", 0.2795, 0.9316, 0.6656], ["O", 0.5495, 0.3966, 0.7799], ["Ga", 0.6779, 0.467, 0.7098], ["O", 0.1104, 0.7414, 0.6727], ["Ga", 0.2675, 0.0623, 0.8809], ["O", 0.3878, 0.1176, 0.7749], ["Ga", 0.542, 0.2532, 0.7588], ["O", 0.8468, 0.7972, 0.9124], ["O", 0.4601, 0.2992, 0.9259], ["O", 0.0462, 0.7396, 0.8194], ["Al", 0.1513, 0.6936, 0.7985], ["Ga", 0.6696, 0.1703, 0.9504], ["O", 0.6413, 0.4579, 0.6729], ["Ga", 0.1537, 0.1617, 0.6508], ["Ga", 0.8328, 0.9287, 0.9346], ["Al", 0.425, 0.7247, 0.8825], ["O", 0.8572, 0.0186, 0.7694], ["O", 0.2817, 0.1496, 0.9647], ["Ga", 0.0533, 0.9644, 0.7113], ["O", 0.8414, 0.6098, 0.7798], ["O", 0.1455, 0.9814, 0.9105], ["Ga", 0.819, 0.9272, 0.6514], ["O", 0.6546, 0.8057, 0.6297], ["Ga", 0.8171, 0.3172, 0.7255], ["Ga", 0.9926, 0.2024, 0.763], ["O", 0.5429, 0.996, 0.6316], ["Ga", 0.5808, 0.394, 0.8198], ["Ga", 0.8629, 0.208, 0.9002], ["O", 0.4219, 0.417, 0.8291], ["O", 0.9273, 0.2648, 0.7937], ["O", 0.3697, 0.6105, 0.7161], ["Ga", 0.2847, 0.9183, 0.7658], ["O", 0.6201, 0.8495, 0.7212], ["O", 0.2211, 0.0837, 0.7278], ["Ga", 0.6672, 0.5876, 0.7738], ["O", 0.8142, 0.6073, 0.9599], ["O", 0.8576, 0.2187, 0.63], ["O", 0.2723, 0.5895, 0.9047], ["O", 0.6948, 0.2279, 0.7561], ["Ga", 0.1666, 0.4995, 0.9363], ["O", 0.6865, 0.1824, 0.913], ["Ga", 0.7432, 0.8901, 0.8], ["O", 0.204, 0.3677, 0.9577], ["O", 0.0205, 0.1994, 0.6705], ["O", 0.1317, 0.9439, 0.7795], ["O", 0.3178, 0.1885, 0.6303], ["Ga", 0.0884, 0.9366, 0.8193], ["Ga", 0.9893, 0.6556, 0.9429], ["Al", 0.0338, 0.3384, 0.6468], ["O", 0.1651, 0.4795, 0.6719], ["O", 0.5572, 0.7584, 0.8169], ["Ga", 0.4833, 0.6009, 0.8384], ["O", 0.2027, 0.1334, 0.8174], ["Al", 0.0024, 0.8075, 0.652], ["O", 0.8592, 0.6724, 0.6297], ["Ga", 0.8743, 0.1355, 0.6958], ["O", 0.1286, 0.8242, 0.9623], ["Ga", 0.48, 0.8731, 0.8204], ["O", 0.4525, 0.1132, 0.8839], ["O", 0.9305, 0.8051, 0.731], ["O", 0.1559, 0.3098, 0.6277], ["Ga", 0.3588, 0.193, 0.7036], ["O", 0.5391, 0.4828, 0.6285], ["O", 0.856, 0.0477, 0.9075], ["O", 0.1208, 0.3274, 0.848], ["O", 0.3257, 0.8461, 0.8003], ["Ga", 0.9564, 0.6735, 0.7496], ["O", 0.9412, 0.256, 0.7295], ["O", 0.6367, 0.5803, 0.7307], ["O", 0.346, 0.6778, 0.9606], ["O", 0.1594, 0.5462, 0.8022], ["Ga", 0.4984, 0.8355, 0.9462], ["O", 0.0325, 0.3723, 0.9058], ["O", 0.6577, 0.3238, 0.9631], ["O", 0.632, 0.3754, 0.8578], ["Ga", 0.4921, 0.3085, 0.6491], ["O", 0.1173, 0.98, 0.6739], ["Ga", 0.5714, 0.0379, 0.8845], ["O", 0.5216, 0.6352, 0.673], ["Ga", 0.7963, 0.8842, 0.741], ["O", 0.6687, 0.8463, 0.9589], ["Ga", 0.3431, 0.3266, 0.9475], ["O", 0.1303, 0.7172, 0.7613], ["Ga", 0.5598, 0.6681, 0.7122], ["Ga", 0.2261, 0.1373, 0.7762], ["Ga", 0.427, 0.8122, 0.7163], ["Ga", 0.7138, 0.6622, 0.8884], ["O", 0.9861, 0.9944, 0.6306], ["Ga", 0.1458, 0.4746, 0.874], ["Ga", 0.0447, 0.3926, 0.82], ["O", 0.966, 0.4415, 0.8505], ["O", 0.3374, 0.6953, 0.631], ["Ga", 0.6808, 0.6212, 0.6518], ["O", 0.0339, 0.6827, 0.9069], ["O", 0.3929, 0.838, 0.6779], ["O", 0.3241, 0.3159, 0.6799], ["O", 0.687, 0.7606, 0.7696], ["O", 0.0342, 0.4938, 0.6308], ["O", 0.5135, 0.0002, 0.9626], ["O", 0.3903, 0.9257, 0.7358], ["Ga", 0.8592, 0.6908, 0.823], ["O", 0.669, 0.5893, 0.8179], ["O", 0.321, 0.6044, 0.8542], ["Ga", 0.6914, 0.1578, 0.6512], ["O", 0.6539, 0.007, 0.8043], ["Ga", 0.1726, 0.6343, 0.654], ["O", 0.9113, 0.0075, 0.7131], ["O", 0.6663, 0.4989, 0.9074], ["O", 0.9809, 0.9817, 0.9613], ["O", 0.1734, 0.2592, 0.766], ["O", 0.5092, 0.4801, 0.9631], ["Ga", 0.7359, 0.1868, 0.7921], ["Ga", 0.0031, 0.8096, 0.888], ["O", 0.0387, 0.5268, 0.959], ["O", 0.6266, 0.2725, 0.6318], ["Ga", 0.2528, 0.277, 0.8419], ["O", 0.8461, 0.4971, 0.7246], ["O", 0.5567, 0.6651, 0.8759], ["O", 0.8282, 0.1785, 0.9628], ["O", 0.1691, 0.8749, 0.6297], ["O", 0.5297, 0.2943, 0.7218], ["Ga", 0.3274, 0.49, 0.6836], ["O", 0.7262, 0.0032, 0.6691], ["O", 0.1263, 0.9331, 0.859], ["O", 0.833, 0.7864, 0.6705], ["O", 0.8536, 0.6935, 0.8631], ["Ga", 0.5096, 0.8264, 0.6496], ["Al", 0.6379, 0.4553, 0.9435], ["Ga", 0.5142, 0.315, 0.8888], ["O", 0.7509, 0.1648, 0.8654], ["Ga", 0.1436, 0.9876, 0.9477], ["O", 0.7753, 0.2382, 0.6883], ["O", 0.8902, 0.8762, 0.8177], ["O", 0.6933, 0.298, 0.8143], ["Ga", 0.7726, 0.3292, 0.8508], ["O", 0.4132, 0.1176, 0.6746], ["O", 0.5085, 0.8653, 0.9088], ["O", 0.3206, 0.2497, 0.8758]]}, "structure_after_r2scan": {"lattice_angstrom": [[9.567, 5.524, 0.0], [-9.567, 5.524, 0.0], [0.0, 0.0, 47.409]], "sites_fractional": [["Ga", 0.0035, 0.5016, 0.5922], ["Ga", 0.1722, 0.8431, 0.5917], ["Ga", 0.9985, 0.9992, 0.5912], ["Ga", 0.1708, 0.3328, 0.5897], ["Ga", 0.3329, 0.6696, 0.5921], ["Ga", 0.3323, 0.1683, 0.5921], ["Ga", 0.5061, 0.4999, 0.5914], ["Ga", 0.6658, 0.8315, 0.5904], ["Ga", 0.5083, 0.004, 0.5924], ["Ga", 0.665, 0.3287, 0.5932], ["Ga", 0.8388, 0.6673, 0.5915], ["Ga", 0.8403, 0.1764, 0.5915], ["N", 0.1676, 0.6721, 0.5788], ["N", 0.3422, 0.006, 0.5789], ["N", 0.1654, 0.1631, 0.5774], ["N", 0.3388, 0.5042, 0.5791], ["N", 0.5005, 0.8338, 0.5781], ["N", 0.5012, 0.3313, 0.578], ["N", 0.6716, 0.6682, 0.5778], ["N", 0.8328, 0.0032, 0.579], ["N", 0.6714, 0.1685, 0.5779], ["N", 0.8331, 0.4962, 0.5795], ["N", 0.0026, 0.8358, 0.5776], ["N", 0.0063, 0.3384, 0.5771], ["Ga", 0.1665, 0.6674, 0.5374], ["Ga", 0.335, 0.0012, 0.5375], ["Ga", 0.1666, 0.1657, 0.5367], ["Ga", 0.3346, 0.5011, 0.5374], ["Ga", 0.4998, 0.8337, 0.5371], ["Ga", 0.5003, 0.3326, 0.5372], ["Ga", 0.6675, 0.6667, 0.537], ["Ga", 0.8335, 0.0009, 0.5373], ["Ga", 0.6671, 0.167, 0.5372], ["Ga", 0.8329, 0.4987, 0.5378], ["Ga", 0.0004, 0.8336, 0.5369], ["Ga", 0.0005, 0.3341, 0.5367], ["N", 0.0, 0.5, 0.5235], ["N", 0.1667, 0.8333, 0.5235], ["N", 0.0, 0.0, 0.5235], ["N", 0.1667, 0.3333, 0.5235], ["N", 0.3333, 0.6667, 0.5235], ["N", 0.3333, 0.1667, 0.5235], ["N", 0.5, 0.5, 0.5235], ["N", 0.6667, 0.8333, 0.5235], ["N", 0.5, 0.0, 0.5235], ["N", 0.6667, 0.3333, 0.5235], ["N", 0.8333, 0.6667, 0.5235], ["N", 0.8333, 0.1667, 0.5235], ["Ga", 0.0, 0.5, 0.4823], ["Ga", 0.1667, 0.8333, 0.4823], ["Ga", 0.0, 0.0, 0.4823], ["Ga", 0.1667, 0.3333, 0.4823], ["Ga", 0.3333, 0.6667, 0.4823], ["Ga", 0.3333, 0.1667, 0.4823], ["Ga", 0.5, 0.5, 0.4823], ["Ga", 0.6667, 0.8333, 0.4823], ["Ga", 0.5, 0.0, 0.4823], ["Ga", 0.6667, 0.3333, 0.4823], ["Ga", 0.8333, 0.6667, 0.4823], ["Ga", 0.8333, 0.1667, 0.4823], ["N", 0.1667, 0.6667, 0.4688], ["N", 0.3333, 1.0, 0.4688], ["N", 0.1667, 0.1667, 0.4688], ["N", 0.3333, 0.5, 0.4688], ["N", 0.5, 0.8333, 0.4688], ["N", 0.5, 0.3333, 0.4688], ["N", 0.6667, 0.6667, 0.4688], ["N", 0.8333, 1.0, 0.4688], ["N", 0.6667, 0.1667, 0.4688], ["N", 0.8333, 0.5, 0.4688], ["N", 0.0, 0.8333, 0.4688], ["N", 1.0, 0.3333, 0.4688], ["Ga", 0.1667, 0.6667, 0.4275], ["Ga", 0.3333, 1.0, 0.4275], ["Ga", 0.1667, 0.1667, 0.4275], ["Ga", 0.3333, 0.5, 0.4275], ["Ga", 0.5, 0.8333, 0.4275], ["Ga", 0.5, 0.3333, 0.4275], ["Ga", 0.6667, 0.6667, 0.4275], ["Ga", 0.8333, 1.0, 0.4275], ["Ga", 0.6667, 0.1667, 0.4275], ["Ga", 0.8333, 0.5, 0.4275], ["Ga", 0.0, 0.8333, 0.4275], ["Ga", 1.0, 0.3333, 0.4275], ["N", 0.0, 0.5, 0.414], ["N", 0.1667, 0.8333, 0.414], ["N", 0.0, 0.0, 0.414], ["N", 0.1667, 0.3333, 0.414], ["N", 0.3333, 0.6667, 0.414], ["N", 0.3333, 0.1667, 0.414], ["N", 0.5, 0.5, 0.414], ["N", 0.6667, 0.8333, 0.414], ["N", 0.5, 0.0, 0.414], ["N", 0.6667, 0.3333, 0.414], ["N", 0.8333, 0.6667, 0.414], ["N", 0.8333, 0.1667, 0.414], ["Ga", 0.0, 0.5, 0.3727], ["Ga", 0.1667, 0.8333, 0.3727], ["Ga", 0.0, 0.0, 0.3727], ["Ga", 0.1667, 0.3333, 0.3727], ["Ga", 0.3333, 0.6667, 0.3727], ["Ga", 0.3333, 0.1667, 0.3727], ["Ga", 0.5, 0.5, 0.3727], ["Ga", 0.6667, 0.8333, 0.3727], ["Ga", 0.5, 0.0, 0.3727], ["Ga", 0.6667, 0.3333, 0.3727], ["Ga", 0.8333, 0.6667, 0.3727], ["Ga", 0.8333, 0.1667, 0.3727], ["N", 0.1667, 0.6667, 0.3592], ["N", 0.3333, 1.0, 0.3592], ["N", 0.1667, 0.1667, 0.3592], ["N", 0.3333, 0.5, 0.3592], ["N", 0.5, 0.8333, 0.3592], ["N", 0.5, 0.3333, 0.3592], ["N", 0.6667, 0.6667, 0.3592], ["N", 0.8333, 1.0, 0.3592], ["N", 0.6667, 0.1667, 0.3592], ["N", 0.8333, 0.5, 0.3592], ["N", 0.0, 0.8333, 0.3592], ["N", 1.0, 0.3333, 0.3592], ["H", 0.3333, 1.0, 0.3377], ["H", 0.1667, 0.1667, 0.3377], ["H", 0.3333, 0.5, 0.3377], ["H", 0.5, 0.8333, 0.3377], ["H", 0.6667, 0.6667, 0.3377], ["H", 0.6667, 0.1667, 0.3377], ["H", 0.8333, 0.5, 0.3377], ["H", 0.0, 0.8333, 0.3377], ["H", 1.0, 0.3333, 0.3377], ["Ga", 0.0013, 0.4988, 0.9984], ["Ga", 0.1596, 0.8278, 0.0007], ["Ga", 0.9917, 0.9971, 0.0006], ["Ga", 0.1664, 0.335, 0.9984], ["Ga", 0.3324, 0.6665, 0.9993], ["Ga", 0.3258, 0.1622, 0.0025], ["Ga", 0.4993, 0.5005, 0.0014], ["Ga", 0.667, 0.8349, 0.9985], ["Ga", 0.4972, 0.9978, 0.0017], ["Ga", 0.6642, 0.3323, 0.002], ["Ga", 0.8289, 0.6595, 0.9983], ["Ga", 0.8319, 0.1672, 0.0002], ["N", 0.1655, 0.6651, 0.0134], ["N", 0.3279, 0.9955, 0.0136], ["N", 0.1588, 0.1665, 0.0139], ["N", 0.3317, 0.4996, 0.0133], ["N", 0.4999, 0.8313, 0.0135], ["N", 0.4951, 0.33, 0.0145], ["N", 0.6676, 0.668, 0.0126], ["N", 0.8289, 0.9992, 0.0138], ["N", 0.6632, 0.1655, 0.0146], ["N", 0.8352, 0.4979, 0.0135], ["N", 0.9924, 0.8291, 0.0135], ["N", 0.0022, 0.3349, 0.0126], ["Ga", 0.1666, 0.6662, 0.0545], ["Ga", 0.3326, 0.999, 0.055], ["Ga", 0.1648, 0.1672, 0.0549], ["Ga", 0.3326, 0.4998, 0.0545], ["Ga", 0.5003, 0.8325, 0.0546], ["Ga", 0.4996, 0.333, 0.0553], ["Ga", 0.6678, 0.6677, 0.0542], ["Ga", 0.8325, 0.9997, 0.0547], ["Ga", 0.6666, 0.1666, 0.0552], ["Ga", 0.8347, 0.5004, 0.0545], ["Ga", 0.9984, 0.8324, 0.0545], ["Ga", 0.0009, 0.3341, 0.0541], ["N", 0.0, 0.5, 0.0683], ["N", 0.1667, 0.8333, 0.0683], ["N", 0.0, 0.0, 0.0683], ["N", 0.1667, 0.3333, 0.0683], ["N", 0.3333, 0.6667, 0.0683], ["N", 0.3333, 0.1667, 0.0683], ["N", 0.5, 0.5, 0.0683], ["N", 0.6667, 0.8333, 0.0683], ["N", 0.5, 0.0, 0.0683], ["N", 0.6667, 0.3333, 0.0683], ["N", 0.8333, 0.6667, 0.0683], ["N", 0.8333, 0.1667, 0.0683], ["Ga", 0.0, 0.5, 0.1096], ["Ga", 0.1667, 0.8333, 0.1096], ["Ga", 0.0, 0.0, 0.1096], ["Ga", 0.1667, 0.3333, 0.1096], ["Ga", 0.3333, 0.6667, 0.1096], ["Ga", 0.3333, 0.1667, 0.1096], ["Ga", 0.5, 0.5, 0.1096], ["Ga", 0.6667, 0.8333, 0.1096], ["Ga", 0.5, 0.0, 0.1096], ["Ga", 0.6667, 0.3333, 0.1096], ["Ga", 0.8333, 0.6667, 0.1096], ["Ga", 0.8333, 0.1667, 0.1096], ["N", 0.1667, 0.6667, 0.1231], ["N", 0.3333, 1.0, 0.1231], ["N", 0.1667, 0.1667, 0.1231], ["N", 0.3333, 0.5, 0.1231], ["N", 0.5, 0.8333, 0.1231], ["N", 0.5, 0.3333, 0.1231], ["N", 0.6667, 0.6667, 0.1231], ["N", 0.8333, 1.0, 0.1231], ["N", 0.6667, 0.1667, 0.1231], ["N", 0.8333, 0.5, 0.1231], ["N", 0.0, 0.8333, 0.1231], ["N", 1.0, 0.3333, 0.1231], ["Ga", 0.1667, 0.6667, 0.1643], ["Ga", 0.3333, 1.0, 0.1643], ["Ga", 0.1667, 0.1667, 0.1643], ["Ga", 0.3333, 0.5, 0.1643], ["Ga", 0.5, 0.8333, 0.1643], ["Ga", 0.5, 0.3333, 0.1643], ["Ga", 0.6667, 0.6667, 0.1643], ["Ga", 0.8333, 1.0, 0.1643], ["Ga", 0.6667, 0.1667, 0.1643], ["Ga", 0.8333, 0.5, 0.1643], ["Ga", 0.0, 0.8333, 0.1643], ["Ga", 1.0, 0.3333, 0.1643], ["N", 0.0, 0.5, 0.1778], ["N", 0.1667, 0.8333, 0.1778], ["N", 0.0, 0.0, 0.1778], ["N", 0.1667, 0.3333, 0.1778], ["N", 0.3333, 0.6667, 0.1778], ["N", 0.3333, 0.1667, 0.1778], ["N", 0.5, 0.5, 0.1778], ["N", 0.6667, 0.8333, 0.1778], ["N", 0.5, 0.0, 0.1778], ["N", 0.6667, 0.3333, 0.1778], ["N", 0.8333, 0.6667, 0.1778], ["N", 0.8333, 0.1667, 0.1778], ["Ga", 0.0, 0.5, 0.2191], ["Ga", 0.1667, 0.8333, 0.2191], ["Ga", 0.0, 0.0, 0.2191], ["Ga", 0.1667, 0.3333, 0.2191], ["Ga", 0.3333, 0.6667, 0.2191], ["Ga", 0.3333, 0.1667, 0.2191], ["Ga", 0.5, 0.5, 0.2191], ["Ga", 0.6667, 0.8333, 0.2191], ["Ga", 0.5, 0.0, 0.2191], ["Ga", 0.6667, 0.3333, 0.2191], ["Ga", 0.8333, 0.6667, 0.2191], ["Ga", 0.8333, 0.1667, 0.2191], ["N", 0.1667, 0.6667, 0.2326], ["N", 0.3333, 1.0, 0.2326], ["N", 0.1667, 0.1667, 0.2326], ["N", 0.3333, 0.5, 0.2326], ["N", 0.5, 0.8333, 0.2326], ["N", 0.5, 0.3333, 0.2326], ["N", 0.6667, 0.6667, 0.2326], ["N", 0.8333, 1.0, 0.2326], ["N", 0.6667, 0.1667, 0.2326], ["N", 0.8333, 0.5, 0.2326], ["N", 0.0, 0.8333, 0.2326], ["N", 1.0, 0.3333, 0.2326], ["H", 0.3333, 1.0, 0.2541], ["H", 0.1667, 0.1667, 0.2541], ["H", 0.3333, 0.5, 0.2541], ["H", 0.5, 0.8333, 0.2541], ["H", 0.6667, 0.6667, 0.2541], ["H", 0.6667, 0.1667, 0.2541], ["H", 0.8333, 0.5, 0.2541], ["H", 0.0, 0.8333, 0.2541], ["H", 1.0, 0.3333, 0.2541], ["O", 0.4688, 0.885, 0.8591], ["Ga", 0.2792, 0.939, 0.6654], ["O", 0.5442, 0.3983, 0.78], ["Ga", 0.6739, 0.4703, 0.7106], ["O", 0.1114, 0.752, 0.6716], ["Ga", 0.2603, 0.06, 0.8808], ["O", 0.3837, 0.1194, 0.7754], ["Ga", 0.5375, 0.2551, 0.7592], ["O", 0.8401, 0.7963, 0.9121], ["O", 0.455, 0.2981, 0.9258], ["O", 0.0396, 0.74, 0.8189], ["Al", 0.146, 0.6946, 0.7985], ["Ga", 0.6641, 0.1681, 0.9503], ["O", 0.6424, 0.4608, 0.6734], ["Ga", 0.1609, 0.1747, 0.6525], ["Ga", 0.8286, 0.929, 0.9343], ["Al", 0.4198, 0.7247, 0.8823], ["O", 0.854, 0.0223, 0.7695], ["O", 0.2762, 0.1474, 0.9646], ["Ga", 0.0505, 0.9692, 0.7116], ["O", 0.8344, 0.6152, 0.78], ["O", 0.1387, 0.9785, 0.9104], ["Ga", 0.8162, 0.9323, 0.652], ["O", 0.6525, 0.8127, 0.6301], ["Ga", 0.815, 0.3226, 0.726], ["Ga", 0.99, 0.2063, 0.7637], ["O", 0.5443, 0.004, 0.6311], ["Ga", 0.5743, 0.3952, 0.8199], ["Ga", 0.8577, 0.2081, 0.9], ["O", 0.4144, 0.4162, 0.8293], ["O", 0.9225, 0.2666, 0.7942], ["O", 0.3666, 0.6177, 0.7161], ["Ga", 0.279, 0.9201, 0.766], ["O", 0.618, 0.8552, 0.7209], ["O", 0.2185, 0.088, 0.7279], ["Ga", 0.6592, 0.5903, 0.7741], ["O", 0.8088, 0.6057, 0.9598], ["O", 0.8589, 0.2248, 0.6298], ["O", 0.2667, 0.5904, 0.9048], ["O", 0.6911, 0.231, 0.7563], ["Ga", 0.1586, 0.4959, 0.9358], ["O", 0.6805, 0.1797, 0.9129], ["Ga", 0.7376, 0.8925, 0.8], ["O", 0.1989, 0.3666, 0.9576], ["O", 0.0196, 0.206, 0.6706], ["O", 0.1265, 0.9468, 0.7794], ["O", 0.3217, 0.1996, 0.6303], ["Ga", 0.0814, 0.9367, 0.8191], ["Ga", 0.9834, 0.6537, 0.9427], ["Al", 0.0341, 0.3444, 0.6468], ["O", 0.1654, 0.4863, 0.6715], ["O", 0.5507, 0.7587, 0.8167], ["Ga", 0.4778, 0.6012, 0.8383], ["O", 0.1956, 0.1343, 0.8177], ["Al", 0.0034, 0.8251, 0.6508], ["O", 0.8603, 0.6811, 0.6298], ["Ga", 0.8752, 0.1439, 0.6964], ["O", 0.1235, 0.8218, 0.9622], ["Ga", 0.4742, 0.8736, 0.8203], ["O", 0.4458, 0.1118, 0.8836], ["O", 0.9264, 0.8096, 0.731], ["O", 0.1544, 0.3128, 0.6278], ["Ga", 0.3564, 0.1969, 0.7038], ["O", 0.544, 0.4885, 0.6286], ["O", 0.8581, 0.0518, 0.9076], ["O", 0.1149, 0.3285, 0.8483], ["O", 0.3202, 0.847, 0.8002], ["Ga", 0.9513, 0.6786, 0.7502], ["O", 0.9386, 0.2611, 0.7302], ["O", 0.6298, 0.5817, 0.7311], ["O", 0.3419, 0.6773, 0.9606], ["O", 0.1524, 0.5455, 0.8014], ["Ga", 0.4934, 0.834, 0.946], ["O", 0.0261, 0.373, 0.9058], ["O", 0.6528, 0.3222, 0.9629], ["O", 0.6247, 0.3742, 0.8577], ["Ga", 0.4968, 0.3138, 0.6492], ["O", 0.1194, 0.9909, 0.6741], ["Ga", 0.5655, 0.0374, 0.8843], ["O", 0.5209, 0.6345, 0.6736], ["Ga", 0.7932, 0.8891, 0.7411], ["O", 0.6646, 0.8461, 0.9587], ["Ga", 0.3375, 0.3244, 0.9474], ["O", 0.1248, 0.7198, 0.7613], ["Ga", 0.5567, 0.6727, 0.7126], ["Ga", 0.2228, 0.1404, 0.7768], ["Ga", 0.4259, 0.819, 0.7164], ["Ga", 0.707, 0.6601, 0.8883], ["O", 0.9826, 0.9898, 0.631], ["Ga", 0.1403, 0.4768, 0.8741], ["Ga", 0.0401, 0.3952, 0.8204], ["O", 0.9614, 0.444, 0.8508], ["O", 0.3364, 0.7034, 0.6309], ["Ga", 0.6821, 0.6251, 0.6527], ["O", 0.0267, 0.68, 0.9066], ["O", 0.394, 0.8467, 0.6778], ["O", 0.318, 0.3189, 0.6805], ["O", 0.6813, 0.7644, 0.7694], ["O", 0.0353, 0.499, 0.6305], ["O", 0.509, 0.9985, 0.9625], ["O", 0.3826, 0.9286, 0.7355], ["Ga", 0.8525, 0.6916, 0.8227], ["O", 0.6607, 0.5906, 0.818], ["O", 0.3148, 0.6055, 0.8539], ["Ga", 0.694, 0.1647, 0.6514], ["O", 0.6475, 0.0085, 0.8042], ["Ga", 0.1707, 0.6406, 0.6541], ["O", 0.9087, 0.0123, 0.7129], ["O", 0.6606, 0.4975, 0.9073], ["O", 0.9755, 0.9788, 0.9613], ["O", 0.1709, 0.2625, 0.7661], ["O", 0.5034, 0.4774, 0.9631], ["Ga", 0.7316, 0.189, 0.7924], ["Ga", 0.9959, 0.8074, 0.8877], ["O", 0.0331, 0.5251, 0.9589], ["O", 0.6306, 0.279, 0.6317], ["Ga", 0.2459, 0.277, 0.8424], ["O", 0.8424, 0.5016, 0.7255], ["O", 0.5505, 0.6643, 0.8758], ["O", 0.8226, 0.1761, 0.9627], ["O", 0.1723, 0.8894, 0.6291], ["O", 0.5264, 0.297, 0.7221], ["Ga", 0.3257, 0.4954, 0.6842], ["O", 0.7256, 0.0117, 0.6692], ["O", 0.1192, 0.9315, 0.8588], ["O", 0.8321, 0.7929, 0.6707], ["O", 0.8461, 0.6921, 0.8628], ["Ga", 0.5084, 0.836, 0.6494], ["Al", 0.6319, 0.453, 0.9433], ["Ga", 0.5064, 0.3125, 0.8886], ["O", 0.7464, 0.1661, 0.8652], ["Ga", 0.1379, 0.9848, 0.9476], ["O", 0.7774, 0.2477, 0.6884], ["O", 0.8837, 0.8767, 0.8174], ["O", 0.691, 0.3024, 0.8141], ["Ga", 0.7674, 0.331, 0.8508], ["O", 0.4137, 0.1253, 0.6744], ["O", 0.5044, 0.8648, 0.9086], ["O", 0.3131, 0.2479, 0.8761]]}, "definitions": "The barrier for holes is the channel's valence edge less the insulator's, and that for electrons is the insulator's conduction edge less the channel's. By our own rule, the glass's valence edge passes over one filled level for every 20 anions, which in oxides usually puts it 0.2 to 0.7 eV under the highest, and with nitrogen can put it further. Its conduction edge passes over up to as many empty levels that are spread over fewer than ten atoms.", "run_times": ["r²SCAN and HSE06 on the channel's crystal (4 atoms): 11 s on 16 vCPUs (Intel Xeon).", "melt, quench and vibrations of the glass with PET-MAD, 6 runs (125 atoms): 2,692 to 2,818 s each on 4 vCPUs (AMD EPYC).", "r²SCAN relaxation of the glass in the DFT code, 6 runs (125 atoms): 127 to 565 s each on 16 vCPUs (AMD EPYC, Intel Xeon).", "levels of the glass in the DFT code, once with HSE06 and twice with dielectric-dependent PBE0, 6 runs (125 atoms): 370 to 1,237 s each on 16 vCPUs (AMD EPYC, Intel Xeon).", "melt and quench of the insulator on the channel with PET-MAD, 10 runs (307 atoms): 1,261 to 2,136 s each on 16 vCPUs (AMD EPYC).", "r²SCAN relaxation of the stack in the DFT code, 10 runs (397 atoms): 317 to 622 s each on 16 vCPUs (AMD EPYC, Intel Xeon)."]}